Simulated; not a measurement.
{"formula": "K3Sc2NpTe6", "space_group": "C2/m", "property": "electric field gradients and quadrupole couplings", "method": {"name": "r²SCAN+rVV10", "program": "dft", "known_error": "In our tests on 74 crystals, none a known magnet or with a U, 83 quadrupole couplings lay typically 10% from the measured ones, but small ones can be far off, and in four salts with nearly degenerate d orbitals Fe's Mössbauer splittings were mostly 1.6 to 3 times too large."}, "notes": ["The gradients are for atoms at rest. Vzz is the tensor's principal value of largest size. A coupling is the size of eQVzz/h, for the isotope's tabulated quadrupole moment Q (Stone, IAEA, INDC(NDS)-0833, 2021). A site's number counts its element's sites in the structure's order.", "Spin–orbit coupling is left out, which can move the gradients at and beside Np and Te. In our tests it moved some heavy elements' by next to nothing, and Bi's in Bi₂Se₃ by over half.", "The remaining notes are on the crystal's structure and ground state.", "A partly filled 5f shell has several states in r²SCAN, and a calculation can end in one that is up to 0.1 eV per atom above the lowest, with another gap and another ranking of the magnetic orders.", "The ground state's moments on neptunium are the spins alone, without the orbital moments that spin–orbit coupling brings. The real moments on neptunium, and their order, may be quite different, or they may vanish.", "The ground state's band edges weren't searched for again with spin–orbit coupling, so its gap with that may be too wide. The ground state's two gaps alone don't show whether spin–orbit coupling has inverted the bands.", "With moments on an open 5f shell, the gap in r²SCAN+rVV10 was typically one to two thirds of HSE06's in our tests, both without spin–orbit coupling, which may narrow them.", "With spin–orbit coupling a gap in r²SCAN+rVV10 is usually too narrow, unless the bands are inverted, so it needn't be nearer the real one than the gap without.", "r²SCAN+rVV10 can choose the wrong magnetic order, or give one to a crystal that really has none."], "caution": "The crystal's structure or ground state is in some doubt; see the notes after the results.", "structure": {"cell": {"a": 7.586, "b": 13.162, "c": 8.472, "beta": 107.51}, "sites": [["K", "2a", 0, 0, 0], ["K", "4g", 0, 0.3391, 0], ["Sc", "4h", 0, 0.1677, 0.5], ["Np", "2d", 0, 0.5, 0.5], ["Te", "4i", 0.2172, 0, 0.7041], ["Te", "8j", 0.2442, 0.3245, 0.7062]], "relaxed_in": "r²SCAN+rVV10", "starting_structure": "a calculated one from the Alexandria database"}, "values": {"sites": {"K1": {"Vzz_1e21_V_per_m2": -1.31, "asymmetry": 0.08, "isotope": "39K", "quadrupole_coupling_size_MHz": 1.91, "highest_NQR_line_MHz": 0.956}, "K2": {"Vzz_1e21_V_per_m2": -1.12, "asymmetry": 0.25, "isotope": "39K", "quadrupole_coupling_size_MHz": 1.64, "highest_NQR_line_MHz": 0.826}, "Sc": {"Vzz_1e21_V_per_m2": -0.167, "asymmetry": 0.75, "Vzz_axis": "at 42° to its shortest bond (to Te)", "isotope": "45Sc", "quadrupole_coupling_size_MHz": 0.886, "highest_NQR_line_MHz": 0.179}, "Np": {"Vzz_1e21_V_per_m2": null}, "Te1": {"Vzz_1e21_V_per_m2": -6.71, "asymmetry": 0.39}, "Te2": {"Vzz_1e21_V_per_m2": -6.5, "asymmetry": 0.36}}}, "ground_state": {"method": "r²SCAN+rVV10", "program": "dft", "energy_above_hull_meV_per_atom": 0, "magnetic_order": "antiferromagnetic"}, "notes_on_the_results": {"notes": ["In 10²¹ V/m², Vzz comes out as +5.21 (asymmetry 0.80) at Np. That isn't given as a value, since the f shell may be partly filled, and this calculation can't be relied on for which of its orbitals are filled.", "The gradients are those of the magnetic state, whose order, uneven filling of the orbitals or slight distortion can give a site a gradient or an asymmetry that the structure's symmetry forbids. Where it makes a site's atoms differ, the largest is given. Vzz runs from −6.50 to −6.10 at Te2. An NQR line leaves out the hyperfine field of that order, which would split it.", "The remaining notes are on the crystal's structure and ground state.", "In its magnetic order, a distortion strains the crystal by up to 0.2%, which is averaged out in the structure that is given."]}, "run_times": {"this_property": ["r²SCAN+rVV10 single point with electric field gradients (24 atoms, 60 k-points, spin-polarised): 7.7 min on 16 vCPUs (Intel Xeon)."]}}